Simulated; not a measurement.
{"formula": "Ti3CrMn4", "space_group": "P4/mmm", "property": "Bader charges", "method": {"name": "r²SCAN, with Bader's analysis of the density", "program": "our DFT code", "known_error": "In our tests on over 100 crystals, our DFT code's and VASP's mean charges of an element differed by 0.01 e in the median, and by about 0.3 e at most, in perchlorates, where our DFT code's match a calculation with all the electrons."}, "notes": ["Sites are numbered by element in the order of the structure's list, and are given only where an element's atoms differ by 0.05 e or more.", "A Bader charge is not an oxidation state: in a salt it's usually smaller, and in an alloy it also counts how the atoms share the space.", "Our own script averages the atoms' charges, and gives any maximum of the density on a bond between two like atoms of a non-metal or metalloid to those atoms.", "Electrons between the atoms, as in an electride, count as an atom's unless the density has a maximum there.", "The remaining notes are on the crystal's structure and ground state.", "r²SCAN puts the magnetic metals Cr, Fe and Co too low in energy beside many of their compounds, so one that has been made can seem unstable, most of all where that element is among its competing phases.", "r²SCAN can give a metal moments that are too large, or that the real one lacks, and can choose the wrong order.", "r²SCAN's large moments on Mn made several metals' volumes over 5% too large in our tests."], "structure": {"cell": {"a": 3.019, "c": 12.107}, "sites": [["Ti", "1a", 0, 0, 0], ["Ti", "2g", 0, 0, 0.2442], ["Cr", "1b", 0, 0, 0.5], ["Mn", "2h", 0.5, 0.5, 0.1249], ["Mn", "2h", 0.5, 0.5, 0.3776]], "relaxed_in": "r²SCAN", "starting_structure": "a calculated one from the Alexandria database"}, "values": {"mean_charges_e": {"Ti": 1.09, "Cr": 0.17, "Mn": -0.86}, "charges_of_unlike_sites_e": {"Ti1": 1.13, "Ti2": 1.07, "Mn1": -1.14, "Mn2": -0.58}, "mean_basin_volumes_Å3": {"Ti": 10.5, "Cr": 13.3, "Mn": 16.4}}, "ground_state": {"method": "r²SCAN", "program": "our DFT code", "energy_above_hull_meV_per_atom": 15, "magnetic_order": "ferrimagnetic"}, "run_times": {"this_property": ["Our DFT code, r²SCAN single point with Bader charges (8 atoms, 768 k-points, spin-polarised): 96 s on 4 vCPUs (AMD EPYC)."]}}